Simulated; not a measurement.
{"formula": "KFeSeS", "space_group": "C2", "property": "effective masses", "method": {"name": "r²SCAN+rVV10 without spin–orbit coupling or phonons, as the bare bands' conductivity masses, averaged over each edge's carriers at 300 K", "program": "The DFT code and BoltzTraP2 26.3.1"}, "notes": ["A carrier's mass is the harmonic mean over directions.", "The distance to the next band is the least at one k-point, among the states within 0.1 eV of the edge.", "A density-of-states mass is that of one band with both spins which would hold as many carriers.", "The moments are held in their order, which a real crystal may have lost at 300 K. Another order, even of nearly the same energy, can halve or double a heavy mass.", "Coordinates of k are in the reciprocal axes of the conventional cell.", "The remaining notes are on the crystal's structure and ground state.", "Without a U, the gap in r²SCAN+rVV10 of a compound with moments on an open d shell can be several times too narrow.", "r²SCAN+rVV10 can choose the wrong magnetic order, or give one to a crystal that really has none."], "caution": "Some of these results are doubtful; see the notes after them.", "values": {"electron_mass_mₑ": 4.5, "electron_masses_by_direction_mₑ": {"at 3° from c": 2.2, "at 3° from the normal to the bc plane": 8.0, "along b": 12}, "electron_density_of_states_mass_mₑ": 4.2, "effective_density_of_conduction_states_at_300_K_per_cm3": 2.1e+20, "conduction_bottom_at": "zone-boundary point k = (0, 1, 0)", "distance_to_the_next_conduction_band_of_its_spin_eV": 0.02, "distance_to_the_conduction_bottom_of_the_other_spin_eV": 0.01, "hole_mass_mₑ": 1.2, "hole_masses_by_direction_mₑ": {"at 13° from c": 0.7, "along b": 1.2, "at 13° from the normal to the bc plane": 4.8}, "hole_density_of_states_mass_mₑ": 2.0, "effective_density_of_valence_states_at_300_K_per_cm3": 6.9e+19, "valence_top_at": "near k = (0.07, 0, −0.48)", "distance_to_the_next_valence_band_of_its_spin_eV": 0.17, "distance_to_the_valence_top_of_the_other_spin_eV": 0.01}, "structure": {"cell": {"a": 7.137, "b": 11.382, "c": 5.515, "beta": 113.65}, "sites": [["K", "2a", 0, 0, 0], ["K", "2b", 0, 0.28, 0.5], ["Fe", "2a", 0, 0.6421, 0], ["Fe", "2b", 0, 0.6496, 0.5], ["Se", "4c", 0.2063, 0.5268, 0.3624], ["S", "4c", 0.1923, 0.7521, 0.8565]], "relaxed_in": "r²SCAN+rVV10", "starting_structure": "a calculated one from the Materials Project"}, "ground_state": {"method": "r²SCAN+rVV10", "program": "dft", "energy_above_hull_meV_per_atom": 3, "magnetic_order": "ferrimagnetic"}, "notes_on_the_results": {"notes": ["HSE06 puts the conduction bottom at zone-boundary point k = (0.5, 0.5, 0), so the electrons' masses may differ from these.", "HSE06 puts the valence top near k = (0.13, 0, −0.45), so the holes' masses may differ from these.", "The gap of these bands, 1.13 eV, is well under HSE06's, 2.16, but HSE06 can overstate the gaps of such compounds, so either may be the nearer.", "The remaining notes are on the crystal's structure and ground state.", "Its opposed Fe moments are equal, as in an antiferromagnet, and it counts as ferrimagnetic only because no symmetry relates their sites."], "on_the_method": {"known_error": "We have no test on magnets or on bands as narrow as its electrons', whose masses depend strongly on the functional, and whose real carriers often hop as small polarons."}}, "run_times": {"this_property": ["r²SCAN+rVV10 single point with band energies, 6 runs (8 atoms, 192 k-points, spin-polarised): from 15 s (bands at 89 k-points) to 74 s (bands at 320 k-points) on 16 vCPUs, summing to 4.7 min.", "BoltzTraP2, band interpolation and Boltzmann transport (8 atoms, 12 bands, 606 irreducible k-points): 13 s on 4 vCPUs (Intel Xeon).", "Together these used 75 vCPU-minutes."]}}